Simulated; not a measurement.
{"formula": "MgAu2O4", "space_group": "I4_1/a", "property": "Seebeck coefficient against doping and temperature", "of": {"carriers": "electrons"}, "method": {"name": "Boltzmann equation at a constant relaxation time, on HSE06's bands with spin–orbit coupling, as our own script fitted them to its levels and r²SCAN's", "program": "The DFT code and BoltzTraP2 26.3.1", "known_error": "In our only tests with gaps over 1 eV in r²SCAN, on three oxides and TiCoSb, whose gaps reach 2.2 eV, it fell short of all 14 measured coefficients, typically by a third."}, "notes": ["BoltzTraP2 interpolated the bands from 393 k-points that symmetry leaves distinct, and misses further points near the edges by about 1 meV.", "Each mass is that of one parabolic band with as many electrons and the same conductivity or Seebeck coefficient.", "The values without an axis are for grains of all orientations side by side.", "While one sign of carrier conducts, the coefficient depends on how the relaxation time changes with energy, and not on its length. The second set of values has scattering in proportion to the density of states, which in doped crystals missed measurements by more, nearly always falling short, and sometimes had the wrong sign.", "Doping only moves the Fermi level in the static crystal's bands, which is crude at 10²¹ per cm³. Phonon drag and polarons are left out, and whether the crystal can be so doped or so heated isn't calculated.", "The remaining notes are on the crystal's structure and ground state.", "In our tests on compounds of Rh, Ir, Pd, Pt or Au with oxygen or a halogen, the gap in r²SCAN was typically 30 to 50% narrower than HSE06's, which may itself be too wide.", "With spin–orbit coupling a gap in r²SCAN is usually too narrow, so it needn't be nearer the real one than the gap without."], "caution": "Some of these results are doubtful; see the notes after them.", "values": {"net_doping_per_cm3": [1e+18, 1e+19, 1e+20, 1e+21], "seebeck_coefficient_microvolt_per_K": {"300 K": [-657, -459, -267, -111], "600 K": [-755, -556, -360, -173], "900 K": [-794, -596, -398, -202]}, "seebeck_coefficient_with_scattering_by_density_of_states_microvolt_per_K": {"300 K": [-596, -398, -208, -64], "600 K": [-694, -496, -300, -126], "900 K": [-748, -550, -353, -166]}, "seebeck_coefficient_by_axis_microvolt_per_K": {"a": {"300 K": [-650, -452, -259, -99], "600 K": [-738, -540, -343, -155], "900 K": [-776, -577, -379, -184]}, "c": {"300 K": [-673, -476, -284, -132], "600 K": [-782, -584, -387, -198], "900 K": [-818, -620, -422, -223]}}, "conductivity_over_relaxation_time_1e18_per_ohm_m_s": {"300 K": [0.0082, 0.081, 0.81, 7.9], "600 K": [0.0077, 0.077, 0.77, 7.5], "900 K": [0.007, 0.07, 0.7, 6.7]}, "conductivity_over_relaxation_time_by_axis_1e18_per_ohm_m_s": {"a": {"300 K": [0.0084, 0.084, 0.82, 7.4], "600 K": [0.0072, 0.072, 0.71, 6.5], "900 K": [0.006, 0.06, 0.59, 5.4]}, "c": {"300 K": [0.0077, 0.077, 0.78, 8.8], "600 K": [0.0088, 0.088, 0.89, 9.4], "900 K": [0.009, 0.09, 0.91, 9.2]}}, "fermi_level_above_the_conduction_band_bottom_eV": {"300 K": [-0.13, -0.07, -0.01, 0.09], "600 K": [-0.32, -0.2, -0.08, 0.06], "900 K": [-0.54, -0.36, -0.18, 0.02]}, "conductivity_mass_in_electron_masses": {"300 K": [3.5, 3.5, 3.5, 3.6], "600 K": [3.7, 3.7, 3.7, 3.8], "900 K": [4.0, 4.0, 4.0, 4.2]}, "seebeck_mass_in_electron_masses": {"300 K": [3.6, 3.6, 3.6, 4.1], "600 K": [3.8, 3.8, 3.8, 3.8], "900 K": [3.4, 3.4, 3.4, 3.3]}, "highest_power_factor_over_relaxation_time_1e10_W_per_m_K2_s": {"300 K": 9.8, "600 K": 22, "900 K": 27}, "doping_at_that_power_factor_per_cm3": {"300 K": 1e+21, "600 K": 1e+21, "900 K": 1e+21}, "seebeck_coefficient_at_that_power_factor_microvolt_per_K": {"300 K": -111, "600 K": -173, "900 K": -202}, "gap_of_these_bands_eV": 2.79}, "structure": {"origin_choice": 2, "cell": {"a": 5.697, "c": 10.212}, "sites": [["Mg", "4a", 0, 0.25, 0.125], ["Au", "8d", 0, 0, 0.5], ["O", "16f", 0.1852, 0.0607, 0.3351]], "relaxed_in": "r²SCAN", "starting_structure": "a guess, made by putting other elements into another crystal's structure, and relaxing or resizing it with learned potentials"}, "ground_state": {"method": "r²SCAN", "program": "dft", "energy_above_hull_meV_per_atom": 0, "magnetic_order": "none"}, "notes_on_the_results": {"notes": ["The bands are r²SCAN's, corrected by a fit to HSE06's own levels at 36 k-points. Near the edges the fit misses a point that is left out of it by about 3 meV, on average.", "The bands have a gap of 2.79 eV, against a gap of 1.71 eV in r²SCAN with spin–orbit coupling.", "Within 0.3 eV of their bottom, the conduction bands have minima at Γ (one valley).", "The highest power factor is sought among the dopings of 10¹⁷ to 10²¹ per cm³ that give the coefficient the carriers' own sign, and leave the Fermi level within 0.5 eV of the gap. At 300, 600 and 900 K it is still rising at one of those limits."]}, "run_times": {"this_property": ["r²SCAN+SOC single point with band energies, 8 runs (14 atoms, 4×4×4 k-mesh): from 8 s (bands at 6 k-points) to 34 s (bands at 88 k-points) on 16 vCPUs (Intel Xeon), summing to 3.1 min.", "Gaussian-process model of a hybrid's correction to the bands, 3 runs: 1 to 2 s each on 4 vCPUs (AMD EPYC), summing to 4 s.", "HSE06+SOC single point with band energies, 2 runs (14 atoms, 3×3×3 k-mesh, light settings): 1.7 min (bands at 12 k-points) and 2.1 min (bands at 18 k-points) on 16 vCPUs (Intel Xeon).", "BoltzTraP2, band interpolation and Boltzmann transport (14 atoms, 9 bands, 393 irreducible k-points): 7 s on 4 vCPUs (AMD EPYC).", "BoltzTraP2, band interpolation and search for valleys (14 atoms, 9 bands, 393 irreducible k-points): 3 s on 4 vCPUs (AMD EPYC).", "Together these used 1.9 vCPU-hours."]}}